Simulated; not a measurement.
{"formula": "Mn2NiSi", "space_group": "F-43m", "property": "magnetic ground state among collinear orders", "method": {"name": "r²SCAN", "program": "dft", "known_error": "On metals of V to Ni other than oxides and halides in our tests, it told rightly whether a magnet has a net moment or is an antiferromagnet in 82 of 96, made strong magnets' net moments 14% too large on average, and gave moments to 13 of 22 that have no magnetic order. Its competing phases and elements may have used any of our builds. Put on one zero, their energies agreed within 0.13 meV per atom in nine of ten, but about one magnetic run in fifty ended in another state."}, "notes": ["The moments are spins alone, and a site's is that within a sphere whose radius is about 0.4 of its atom's shortest bond.", "A label such as Mn1 counts that element's sites, in the structure's order.", "Moments that are too large can reverse the polarisation's sign, as they do in iron.", "In our tests r²SCAN made most magnetic metals' net moments too large, a few by over half. A weak moment can be several times too large, and even a large one may not be real.", "r²SCAN's large moments on Mn made several metals' volumes over 5% too large in our tests."], "caution": "Some of these results are doubtful; see the notes after them.", "structure": {"cell": {"a": 5.769}, "sites": [["Mn", "4a", 0, 0, 0], ["Mn", "4c", 0.25, 0.25, 0.25], ["Ni", "4b", 0.5, 0.5, 0.5], ["Si", "4d", 0.75, 0.75, 0.75]], "relaxed_in": "r²SCAN", "starting_structure": "a calculated one from the Materials Project"}, "values": {"magnetic_order": "ferrimagnetic", "kind_of_order_is_decided_in_this_method": true, "net_moment_μB_per_formula_unit": 0.73, "magnetisation_T": 0.18, "site_moments_μB": {"Mn1": -2.96, "Mn2": 3.44, "Ni": 0.2, "Si": 0.04}, "spin_polarisation_at_fermi_level_percent": -14, "list_of_orders": [{"order": "the ground state's order (spins opposed in all of the Mn1–Mn2 pairs at 2.50 Å)", "energy_meV_per_magnetic_atom": -332}, {"order": "spins opposed in 3/4 of the Mn1–Mn2 pairs at 2.50 Å", "energy_meV_per_magnetic_atom": -307}, {"order": "spins opposed in half of the Mn1–Mn2 pairs at 2.50 Å", "energy_meV_per_magnetic_atom": -224}, {"order": "spins opposed in 1/4 of the Mn1–Mn2 pairs at 2.50 Å", "energy_meV_per_magnetic_atom": -76}, {"order": "parallel spins", "energy_meV_per_magnetic_atom": 0}]}, "ground_state": {"method": "r²SCAN", "program": "dft", "energy_above_hull_meV_per_atom": 124}, "notes_on_the_results": {"notes": ["By their coarse meshes of k-points, the list's energies can be several meV off.", "The polarisation is averaged over about 0.1 eV, and is negative since it favours the minority spin.", "Learned potentials relaxed some other structures of this formula and put them higher, and DFT didn't calculate them, so one may still be lower.", "Spins are opposed in all of the Mn1–Mn2 pairs at 2.50 Å.", "This is the lowest state found from 19 collinear starts. The list's distances and energies, per Mn, are from rougher runs with fewer k-points, on one structure close to the final one. With the two compared states relaxed and with the full k-points, this state lies 55 meV per Mn below parallel spins."]}}